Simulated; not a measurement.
{"formula": "YCo4", "space_group": "I4/mmm", "property": "relaxed structure and formation energy", "method": {"name": "r²SCAN", "program": "dft", "known_error": "On magnetic metals in our tests, it missed measured formation enthalpies by 0.08 eV per atom and volumes by 2% on average. Its competing phases and elements may have used any of our builds. Put on one zero, their energies agreed within 0.13 meV per atom in nine of ten, but about one magnetic run in fifty ended in another state."}, "notes": ["A learned potential took the relaxation's first steps, and DFT finished it. No distortion of lower symmetry was looked for, except any that an order of spins or orbitals brings, so the crystal may be unstable against one.", "The hull is built from a list of measured and predicted phases of these elements, in the same method. Most of those were relaxed by a learned potential and then loosely by DFT, which in a few left the potential's cell as it was.", "In our tests the cohesive energies of 22 transition metals missed by 0.4 eV per atom on average, and a compound carries its elements' errors in proportion.", "The states at the Fermi level are averaged over about 0.1 eV.", "A label such as Co1 counts that element's sites, in the structure's order.", "The formation energy is relative to hcp Y (ferromagnetic in r²SCAN, unlike the real metal; the moments lower that metal by about 40 meV per Y atom) and ferromagnetic fcc Co (lower in r²SCAN than its usual form).", "Our list of phases has no other structure of this formula, so none was compared.", "r²SCAN puts the magnetic metals Cr, Fe and Co too low in energy beside many of their compounds, so one that has been made can seem unstable, most of all where that element is among its competing phases. In our tests, the formation energies of CoSb, Co₂P, Zr₂Co, HfCo₂, FeGe, FeSi and Cr₃Si lay about 0.1 to 0.2 eV per atom above measured ones, but those of Pt's alloys with Cr or Fe (CrPt₃, FePt, FePt₃ and Fe₃Pt) lay about as far below.", "r²SCAN can give a metal moments that are too large, or that the real one lacks, and can choose the wrong order."], "structure": {"cell": {"a": 3.95, "c": 9.491}, "sites": [["Y", "2a", 0, 0, 0], ["Co", "4d", 0, 0.5, 0.25], ["Co", "4e", 0, 0, 0.3761]], "relaxed_in": "r²SCAN", "before_relaxation": {"source": "a calculated one from the Alexandria database", "space_group": "I4/mmm", "cell": {"a": 3.913, "c": 9.671}, "sites": [["Y", "2a", 0, 0, 0], ["Co", "4d", 0, 0.5, 0.25], ["Co", "4e", 0, 0, 0.3813]]}}, "values": {"formation_energy_eV_per_atom": -0.052, "energy_above_hull_meV_per_atom": 57, "cohesive_energy_eV_per_atom": 4.66, "band_gap_eV": 0.0, "states_at_fermi_level_per_eV_per_atom": 0.66, "unenhanced_sommerfeld_coefficient_mJ_per_K2_per_mol_of_atoms": 1.56, "density_g_per_cm3": 7.28, "volume_Å3_per_atom": 14.8, "magnetic_order": "ferromagnetic", "kind_of_order_is_decided_in_this_method": true, "net_moment_μB_per_formula_unit": 6.62, "dimensions_of_bonding": 3, "is_polar": false, "nearest_neighbours_Å": {"Co–Co": 2.31, "Y–Co": 3.03}, "neighbours": {"Y": "16 Co (8 at 3.03 and 8 at 3.09 Å)", "Co1": "8 Co (4 at 2.31 and 4 at 2.79 Å) and 4 Y at 3.09 Å [distorted cuboctahedron]", "Co2": "5 Co (4 at 2.31 and 1 at 2.35 Å) and 4 Y at 3.03 Å"}, "shortest_distances_of_other_pairs_Å": {"Y–Y": 3.95}, "lowest_mixture_of_other_formulas": [{"formula": "Y3Co8", "space_group": "Im-3m", "share_of_atoms": 0.616, "formation_energy_eV_per_atom": -0.14, "structure_is_by_analogy": true}, {"formula": "YCo11", "space_group": "I4_1/amd", "share_of_atoms": 0.384, "formation_energy_eV_per_atom": -0.06, "structure_is_from": "our own calculations"}], "energy_above_that_mixture_meV_per_atom": 57}, "run_times": {"relaxation_and_ground_state": ["The learned potential PET-OMat, first guess at the structure, which DFT may not use (5 atoms): 10 s on 4 vCPUs (AMD EPYC).", "r²SCAN single point, 14 runs: from 6 s (5 atoms, 147 k-points, spin-polarised) to 35 s (10 atoms, 588 k-points, spin-polarised) on 4 vCPUs, summing to 3.7 min.", "r²SCAN single point, 7 runs (spin-polarised, light settings): from 8 s to 24 s (both of those: 10 atoms, 300 k-points) on 16 vCPUs (AMD EPYC), summing to 92 s.", "r²SCAN relaxation (5 atoms, 512 k-points, spin-polarised, 6 steps): 20 s on 4 vCPUs (Intel Xeon).", "r²SCAN relaxation, 3 runs (spin-polarised): from 14 s (10 atoms, 256 k-points, 5 steps) to 31 s (20 atoms, 126 k-points, 6 steps) on 16 vCPUs (AMD EPYC), summing to 73 s.", "r²SCAN single point (10 atoms, 300 k-points, spin-polarised, light settings): 35 s on 4 vCPUs (AMD EPYC).", "r²SCAN single point with band energies (5 atoms, 1,200 k-points, bands at 284 k-points, spin-polarised): 11 s on 16 vCPUs (AMD EPYC).", "Together these used 66 vCPU-minutes."]}}